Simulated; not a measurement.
{"formula": "NdRuAsO", "space_group": "P4/nmm", "property": "Seebeck coefficient against doping and temperature", "of": {"carriers": "holes"}, "method": {"name": "Boltzmann equation at a constant relaxation time, on r²SCAN's bands with spin–orbit coupling", "program": "VASP 6.6.1 and BoltzTraP2 26.3.1", "known_error": "In our tests on six undoped semimetals at 300 K, it had the wrong sign in four, and missed the measured coefficients by 9 to 177 μV/K. In later tests with our DFT code on ScAs and WSi₂, whose bands overlap by over 1 eV, it had the right signs, and missed their small coefficients by up to 7 μV/K. Our only test on a doped crystal whose bands overlap by over 0.1 eV in r²SCAN was Cu₃SbSe₄, which is really a semiconductor, and there it missed measured coefficients by up to 340 μV/K."}, "notes": ["The bands are VASP's, with its own PAW files, since our DFT code can't give spin–orbit coupling with the PAW files that we made to hold 4f in the core. So their gap without the coupling can differ from the ground state's.", "Each mass is that of one parabolic band with as many holes and the same conductivity or Seebeck coefficient. Those are of the holes alone, and count the undoped crystal's own among them.", "While one sign of carrier conducts, the coefficient depends on how the relaxation time changes with energy, and not on its length. The second set of values has scattering in proportion to the density of states, which in doped crystals missed measurements by more, nearly always falling short, and sometimes had the wrong sign. Among undoped semimetals it had the measured sign in CoSi, NbP, NbAs, TaAs and ScAs, but on r²SCAN's bands not in Fe₂VAl.", "Doping only moves the Fermi level in the static crystal's bands, which is crude at 10²¹ per cm³. Phonon drag and polarons are left out, and whether the crystal can be so doped or so heated isn't calculated.", "The remaining notes are on the crystal's structure and ground state.", "Nd is calculated as trivalent, with its 4f electrons held in the core, so their moment and levels are left out. Its PAW file is pslibrary's, regenerated with an added f projector that was set by agreement with VASP."], "caution": "Some of these results are doubtful; see the notes after them.", "values": {"net_doping_per_cm3": [1e+18, 1e+19, 1e+20, 1e+21], "seebeck_coefficient_microvolt_per_K": {"300 K": [3, 3, 3, 1], "600 K": [4, 4, 4, 2], "900 K": [5, 5, 5, 4]}, "seebeck_coefficient_with_scattering_by_density_of_states_microvolt_per_K": {"300 K": [-7, -7, -6, -8], "600 K": [-20, -20, -20, -24], "900 K": [-29, -30, -30, -35]}, "seebeck_coefficient_by_axis_microvolt_per_K": {"a": {"300 K": [3, 3, 3, 1], "600 K": [4, 4, 4, 2], "900 K": [5, 5, 5, 4]}, "c": {"300 K": [-17, -17, -17, -4], "600 K": [-14, -14, -11, 20], "900 K": [-9, -9, -7, 17]}}, "conductivity_over_relaxation_time_1e18_per_ohm_m_s": {"300 K": [140, 140, 140, 140], "600 K": [140, 140, 140, 140], "900 K": [140, 140, 140, 140]}, "conductivity_over_relaxation_time_by_axis_1e18_per_ohm_m_s": {"a": {"300 K": [210, 210, 210, 210], "600 K": [200, 200, 210, 210], "900 K": [200, 200, 200, 210]}, "c": {"300 K": [1.9, 1.9, 1.9, 1.6], "600 K": [2.0, 2.0, 2.0, 1.9], "900 K": [2.2, 2.2, 2.2, 2.2]}}, "undoped_seebeck_coefficient_microvolt_per_K": {"300 K": 3, "600 K": 4, "900 K": 5}, "undoped_seebeck_coefficient_with_scattering_by_density_of_states_microvolt_per_K": {"300 K": -7, "600 K": -20, "900 K": -29}, "undoped_seebeck_coefficient_by_axis_microvolt_per_K": {"a": {"300 K": 3, "600 K": 4, "900 K": 5}, "c": {"300 K": -17, "600 K": -14, "900 K": -10}}, "undoped_conductivity_over_relaxation_time_1e18_per_ohm_m_s": {"300 K": 140, "600 K": 140, "900 K": 140}, "undoped_conductivity_over_relaxation_time_by_axis_1e18_per_ohm_m_s": {"a": {"300 K": 210, "600 K": 200, "900 K": 200}, "c": {"300 K": 1.9, "600 K": 2.0, "900 K": 2.2}}, "undoped_carriers_of_each_sign_per_cm3": {"300 K": 1.9e+21, "600 K": 1.9e+21, "900 K": 2e+21}, "fermi_level_below_the_valence_band_top_eV": {"300 K": [0.44, 0.44, 0.45, 0.51], "600 K": [0.43, 0.43, 0.44, 0.51], "900 K": [0.42, 0.42, 0.43, 0.49]}, "conductivity_mass_in_electron_masses": {"300 K": [0.9, 0.9, 0.91, 1.0], "600 K": [0.94, 0.94, 0.95, 1.1], "900 K": [1.0, 1.0, 1.0, 1.1]}, "seebeck_mass_in_electron_masses": {"300 K": [1.1, 1.1, 1.1, 0.94], "600 K": [1.0, 1.0, 1.0, 0.97], "900 K": [1.1, 1.1, 1.1, 1.1]}, "highest_power_factor_over_relaxation_time_1e10_W_per_m_K2_s": {"300 K": 0.12, "600 K": 0.18, "900 K": 0.32}, "doping_at_that_power_factor_per_cm3": {"300 K": 1e+17, "600 K": 1e+17, "900 K": 1e+17}, "seebeck_coefficient_at_that_power_factor_microvolt_per_K": {"300 K": 3, "600 K": 4, "900 K": 5}, "overlap_of_these_bands_eV": 0.89}, "structure": {"origin_choice": 2, "cell": {"a": 4.089, "c": 8.388}, "sites": [["Nd", "2c", 0.25, 0.25, 0.3624], ["Ru", "2a", 0.75, 0.25, 0], ["As", "2c", 0.25, 0.25, 0.8455], ["O", "2b", 0.75, 0.25, 0.5]], "relaxed_in": "r²SCAN", "starting_structure": "a calculated one from the Materials Project"}, "ground_state": {"method": "r²SCAN", "program": "our DFT code", "energy_above_hull_meV_per_atom": 0, "magnetic_order_without_4f_moments": "none"}, "notes_on_the_results": {"notes": ["The undoped crystal's own electrons and holes change the coefficient by 10 μV/K or more up to 10²¹ per cm³ at 300 K, up to 10²¹ at 600 K and up to 10²¹ at 900 K, and the second set's often at heavier doping and lower temperature too. Those values hang on the overlap, and on giving electrons and holes the same relaxation time. r²SCAN can close a real gap. In our DFT code and without spin–orbit coupling, HSE06 gives these bands no gap.", "The bands have an overlap of 0.89 eV, against an overlap of 0.82 eV without spin–orbit coupling. A narrow gap or an overlap can change much with the method, and these results with it. The 4f electrons of Nd are held in the core. That leaves out their moments, which would scatter the carriers, and their levels, which may lie in the gap and trap them.", "Within 0.3 eV of their top, the valence bands have maxima at Z (one valley) and at Z (one valley, 0.10 eV lower). Valleys with a barrier of under 15 meV between them count as one.", "BoltzTraP2 interpolated the bands from 619 k-points that symmetry leaves distinct, and misses further points in and around the overlap by about 1 meV.", "If the real crystal has a gap, even HSE06 may leave it too narrow or closed, since the structure was relaxed without one, which can move the bonds that set it.", "The undoped values hang on the overlap, and the coefficient above all on the assumption that electrons and holes have the same relaxation time. At 300, 600 and 900 K the two sets disagree even in its sign, so the bands alone don't settle it.", "The values without an axis are for grains of all orientations side by side. It can conduct under 5% as well along c as it does at best, so the coefficient there is of little use, and a few carriers of the other sign can set it.", "The highest power factor is sought among the dopings of 10¹⁷ to 10²¹ per cm³ that give the coefficient the carriers' own sign, and leave the Fermi level within 0.5 eV of the overlap. At 300, 600 and 900 K it is still rising at one of those limits. At 300, 600 and 900 K its coefficient is under 100 μV/K in size, so the carriers' own conduction of heat would leave a poor thermoelectric."]}, "run_times": {"this_property": ["VASP, r²SCAN single point, 2 runs (8 atoms): 59 s (75 k-points, light settings) and 3.1 min (384 k-points) on 4 vCPUs (AMD EPYC).", "VASP, r²SCAN single point with band energies (8 atoms, 294 k-points, bands at 108 k-points): 2.4 min on 16 vCPUs (AMD EPYC).", "VASP, r²SCAN+SOC single point with band energies, 4 runs (8 atoms, 384 k-points): from 11 min (bands at 40 k-points) to 53 min (bands at 246 k-points) on 16 vCPUs (AMD EPYC), summing to 1.8 h.", "BoltzTraP2, band interpolation and Boltzmann transport (8 atoms, 7 bands, 619 irreducible k-points): 18 s on 4 vCPUs (Intel Xeon).", "BoltzTraP2, band interpolation and search for valleys (8 atoms, 7 bands, 619 irreducible k-points): 17 s on 4 vCPUs (Intel Xeon).", "Together these used 30 vCPU-hours."]}}